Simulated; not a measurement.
{"formula": "Ge4SeS3", "space_group": "Pm", "property": "surface energy and band edges", "of": {"face": "(0 0 1)", "terminations": ["S, with Ge at 0.88 Å, Ge at 1.99 Å, S at 2.86 Å and S at 5.34 Å beneath it as cut", "Se, with Ge at 1.05 Å beneath it as cut"]}, "method": {"name": "r²SCAN+rVV10 on a slab, with HSE06 for the band edges that are marked so", "program": "dft", "known_error": "In our tests on ten faces, ionisation energies were on average 0.4 eV off in HSE06 and 0.8 in r²SCAN, and up to 1.1 and 1.7 too low (MgO), and seven faces' affinities 0.3 and 0.4 eV off on average, and up to 0.9 and 1.2; the surface energy is untested."}, "notes": ["Layers, chains or molecules can stay where the learned potential left them, with forces under the limit, so the outer atoms' moves are unsure.", "The cut breaks no bond between nearest neighbours.", "The slab's two sides differ, so its energy and stress are their means, and any pair of numbers is in the order of the terminations.", "The slab is bare and stoichiometric. A learned potential (PET-OMat) chose its cut and starting positions, from which r²SCAN+rVV10 relaxed it, with its middle held. A reconstruction may have been missed."], "caution": "The crystal's structure or ground state is in some doubt; see the notes after the results.", "structure": {"cell": {"a": 4.626, "b": 3.655, "c": 10.96, "beta": 90.07}, "sites": [["Ge", "1a", 0, 0, 0], ["Ge", "1a", 0.4955, 0, 0.3824], ["Ge", "1b", -0.0785, 0.5, 0.4843], ["Ge", "1b", 0.4126, 0.5, 0.8984], ["Se", "1a", 0.7201, 0, 0.8028], ["S", "1a", 0.2169, 0, 0.5641], ["S", "1b", 0.1998, 0.5, 0.3031], ["S", "1b", 0.6994, 0.5, 0.0768]], "relaxed_in": "r²SCAN+rVV10", "starting_structure": "a calculated one from the Open Quantum Materials Database", "slab": {"atoms": 16, "thickness_A": 21.9, "surface_cell": {"a": 3.65, "b": 4.63, "gamma": 90.0}}}, "values": {"mean_surface_energy_J_per_m2": 0.15, "ionisation_energy_eV": [5.11, 4.85], "electron_affinity_eV": [4.3, 4.04], "ionisation_energy_hse06_eV": [5.21, 4.95], "electron_affinity_hse06_eV": [4.13, 3.87], "mean_tensile_surface_stress_averaged_over_directions_N_per_m": 0.2, "outer_atoms_move_out_from_slab_middle_A": [{"S": 0.04}, {"Se": 0.05}]}, "ground_state": {"method": "r²SCAN+rVV10", "program": "dft", "energy_above_hull_meV_per_atom": 74, "magnetic_order": "none"}, "notes_on_the_results": {"notes": ["Another cut of this face gives 0.16 J/m², as the mean of its two sides.", "The remaining notes are on the crystal's structure and ground state.", "The crystal's relaxation moved far from the starting structure.", "At its size, the gap in r²SCAN+rVV10 is typically 20 to 40% too narrow, by our tests, and can be under half the real one."]}, "run_times": {"this_property": ["The learned potential PET-OMat, first guess at the structure, which DFT may not use (8 atoms): 12 s on 4 vCPUs (AMD EPYC).", "The learned potential PET-OMat, screening and relaxations of candidate slabs, 5 runs (at most 128 atoms): from 57 s (1 face) to 2.9 min (13 faces) on 16 vCPUs, summing to 8.4 min.", "r²SCAN+rVV10 single point, 15 runs (cell with vacuum): from 11 s (16 atoms, 56 k-points) to 57 s (48 atoms, 16 k-points) on 16 vCPUs, summing to 8.6 min.", "r²SCAN+rVV10 single point, 10 runs: from 8 s (8 atoms, 20 k-points, cell with vacuum) to 43 s (32 atoms, 5 k-points, cell with vacuum) on 4 vCPUs (AMD EPYC), summing to 3.6 min.", "r²SCAN+rVV10 relaxation in a fixed cell, 8 runs (cell with vacuum): from 7 s (8 atoms, 35 k-points, 4 steps) to 1.7 min (48 atoms, 14 k-points, 6 steps) on 16 vCPUs (AMD EPYC), summing to 5.8 min.", "r²SCAN+rVV10 single point with band energies, 4 runs (cell with vacuum): from 18 s (16 atoms, 56 k-points, bands at 33 k-points) to 1.7 min (48 atoms, 16 k-points, bands at 21 k-points) on 16 vCPUs (AMD EPYC), summing to 4.0 min.", "r²SCAN+rVV10 single point with band energies, 2 runs (8 atoms, bands at 1 k-point): 15 s (96 k-points) and 16 s (120 k-points) on 4 vCPUs (AMD EPYC).", "HSE06 single point with band energies (8 atoms, 96 k-points, bands at 7 k-points): 34 s on 16 vCPUs (AMD EPYC).", "HSE06 single point, 4 runs (cell with vacuum): from 15 s (8 atoms, 20 k-points) to 75 s (32 atoms, 5 k-points) on 16 vCPUs (AMD EPYC), summing to 3.0 min.", "Together these used 8.4 vCPU-hours.", "These runs were for 8 cuts of its faces together."]}}